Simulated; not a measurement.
{"formula": "Rb2LiTlTe2", "space_group": "Ibam", "property": "effective masses", "method": {"name": "r²SCAN+rVV10 without spin–orbit coupling or phonons, as the bare bands' conductivity masses, averaged over each edge's carriers at 300 K", "program": "The DFT code and BoltzTraP2 26.3.1", "known_error": "In our tests against HSE06 with spin–orbit coupling, r²SCAN's mean masses were 8% off for the electrons of 12 semiconductors and 13% off for the holes of nine, which were mostly too light."}, "notes": ["A carrier's mass is the harmonic mean over directions.", "The distance to the next band is the least at one k-point, among the states within 0.1 eV of the edge.", "Spin–orbit coupling on its heavy atoms can change the masses markedly.", "Coordinates of k are in the reciprocal axes of the conventional cell.", "The remaining notes are on the crystal's structure and ground state.", "The gap in r²SCAN+rVV10 is typically 20 to 30% too narrow, by our tests.", "With spin–orbit coupling a gap in r²SCAN+rVV10 is usually too narrow, so it needn't be nearer the real one than the gap without."], "structure": {"cell": {"a": 7.486, "b": 16.228, "c": 7.209}, "sites": [["Rb", "8j", 0.2329, 0.3325, 0], ["Li", "4a", 0, 0, 0.25], ["Tl", "4b", 0.5, 0, 0.25], ["Te", "8j", 0.2046, 0.1073, 0]], "relaxed_in": "r²SCAN+rVV10", "starting_structure": "a calculated one from the Alexandria database"}, "values": {"electron_mass_mₑ": 1.2, "electron_masses_by_direction_mₑ": {"along c": 0.78, "along b": 1.6, "along a": 1.8}, "electron_density_of_states_mass_mₑ": 2.0, "effective_density_of_conduction_states_at_300_K_per_cm3": 7.2e+19, "conduction_bottom_at": "near k = (0.25, 1, 0)", "distance_to_the_next_conduction_band_eV": 0.18, "hole_mass_mₑ": 1.3, "hole_masses_by_direction_mₑ": {"along c": 0.84, "along a": 0.94, "along b": 28}, "hole_density_of_states_mass_mₑ": 3.8, "effective_density_of_valence_states_at_300_K_per_cm3": 1.8e+20, "valence_top_at": "near k = (0.49, 0, 0)", "distance_to_the_next_valence_band_eV": 0.0}, "ground_state": {"method": "r²SCAN+rVV10", "program": "dft", "energy_above_hull_meV_per_atom": 46, "magnetic_order": "none"}, "run_times": {"this_property": ["r²SCAN+rVV10 single point with band energies, 6 runs (12 atoms, 24 k-points): from 5 s (bands at 30 k-points) to 35 s (bands at 320 k-points) on 16 vCPUs (Intel Xeon), summing to 2.1 min.", "r²SCAN+rVV10 single point with band energies (12 atoms, 24 k-points, bands at 2 k-points): 11 s on 4 vCPUs (Intel Xeon).", "BoltzTraP2, band interpolation and Boltzmann transport (12 atoms, 5 bands, 665 irreducible k-points): 16 s on 4 vCPUs (AMD EPYC).", "Together these used 36 vCPU-minutes."]}}